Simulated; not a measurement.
{"formula": "LiWSbO6", "space_group": "Pbcn", "property": "surface energy and band edges", "of": {"face": "(1 3 0)", "termination": "half a plane of O, with half a plane of O at 0.97 Å and O at 1.20 Å beneath it as cut"}, "method": {"name": "r²SCAN on a slab, with HSE06 for the band edges that are marked so", "program": "dft", "known_error": "In our tests on ten faces, ionisation energies were on average 0.4 eV off in HSE06 and 0.8 in r²SCAN, and up to 1.1 and 1.7 too low (MgO), and seven faces' affinities 0.3 and 0.4 eV off on average, and up to 0.9 and 1.2; the surface energy is untested."}, "notes": ["The band edges are the crystal's own, and leave out the face's states in the gap.", "The cut isn't flat, but goes round some atoms.", "The cut breaks 10.7 Li–O (2.09 to 2.26 Å) and 3.6 Sb–O (1.98 Å) bonds per nm², for the two new faces together.", "The slab is bare and stoichiometric. A learned potential (PET-OMat) chose its cut and starting positions, from which r²SCAN relaxed it, with its middle held. A reconstruction may have been missed.", "The values leave out spin–orbit coupling.", "The remaining notes are on the crystal's structure and ground state.", "In a wide-gap oxide of Ti, V, Nb, Ta, Mo or W, the gap in r²SCAN is typically 0 to 15% below the measured edge of absorption, by our tests."], "values": {"surface_energy_J_per_m2": 0.8, "ionisation_energy_eV": 8.7, "electron_affinity_eV": 5.43, "ionisation_energy_hse06_eV": 9.45, "electron_affinity_hse06_eV": 5.23, "gap_at_face_eV": 2.88, "filled_surface_states_above_valence_top_eV": 0.22, "empty_surface_states_below_conduction_bottom_eV": 0.17, "tensile_surface_stress_averaged_over_directions_N_per_m": -0.1, "outer_atoms_move_out_from_slab_middle_A": {"O": 0.11}}, "structure": {"cell": {"a": 4.683, "b": 17.485, "c": 4.992}, "sites": [["Li", "4c", 0, 0.0492, 0.25], ["W", "4c", 0, 0.3987, 0.25], ["Sb", "4c", 0, 0.7184, 0.25], ["O", "8d", 0.2047, 0.3646, 0.5584], ["O", "8d", 0.2431, 0.2933, 0.0777], ["O", "8d", 0.2475, 0.0415, 0.6047]], "relaxed_in": "r²SCAN", "starting_structure": "a calculated one from the Materials Project", "slab": {"atoms": 180, "thickness_A": 18.3, "surface_cell": {"a": 4.99, "b": 22.43, "gamma": 90.0}}}, "ground_state": {"method": "r²SCAN", "program": "dft", "energy_above_hull_meV_per_atom": 0, "magnetic_order": "none"}, "run_times": {"this_property": ["The learned potential PET-OMat, first guess at the structure, which DFT may not use (36 atoms): 14 s on 4 vCPUs (AMD EPYC).", "The learned potential PET-OMat, screening and relaxations of candidate slabs, 4 runs: from 4.3 min (at most 128 atoms, 1 face) to 19 min (at most 128 atoms, 10 faces) on 16 vCPUs, summing to 47 min.", "r²SCAN relaxation in a fixed cell, 6 runs (cell with vacuum): from 14 s (36 atoms, 16 k-points, 6 steps) to 2.7 min (180 atoms, 4 k-points, 8 steps) on 16 vCPUs (Intel Xeon), summing to 8.0 min.", "r²SCAN single point, 9 runs: from 11 s (36 atoms, 60 k-points) to 1.8 min (180 atoms, 5 k-points, cell with vacuum) on 16 vCPUs, summing to 7.2 min.", "r²SCAN single point, 3 runs (36 atoms): from 12 s (35 k-points) to 19 s (50 k-points) on 4 vCPUs (AMD EPYC), summing to 45 s.", "r²SCAN single point with band energies, 3 runs (cell with vacuum): from 35 s (72 atoms, 25 k-points, bands at 38 k-points) to 6.8 min (180 atoms, 10 k-points, bands at 13 k-points) on 16 vCPUs, summing to 11 min.", "r²SCAN single point with band energies (36 atoms, 18 k-points, bands at 1 k-point): 8 s on 4 vCPUs (AMD EPYC).", "HSE06 single point, 4 runs: from 26 s (36 atoms, 9 k-points, cell with vacuum) to 5.6 min (108 atoms, 3 k-points, cell with vacuum) on 16 vCPUs (Intel Xeon), summing to 11 min.", "Together these used 22 vCPU-hours.", "These runs were for 3 cuts of its faces together."]}}